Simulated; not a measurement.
{"formula": "KIn3Cl6", "space_group": "P2_1/c", "property": "effective masses", "method": {"name": "r²SCAN+rVV10 without spin–orbit coupling or phonons, as the bare bands' conductivity masses, averaged over each edge's carriers at 300 K", "program": "The DFT code and BoltzTraP2 26.3.1"}, "notes": ["A carrier's mass is the harmonic mean over directions.", "The distance to the next band is the least at one k-point, among the states within 0.1 eV of the edge.", "Coordinates of k are in the reciprocal axes of the conventional cell.", "The remaining notes are on the crystal's structure and ground state.", "The gap of a halide in r²SCAN+rVV10 is typically 25 to 35% too narrow, by our tests."], "caution": "Some of these results are doubtful; see the notes after them.", "values": {"electron_mass_mₑ": 4.1, "electron_masses_by_direction_mₑ": {"along b": 3.0, "at 9° from the normal to the ab plane": 4.0, "at 9° from a": 7.3}, "electron_density_of_states_mass_mₑ": 5.0, "effective_density_of_conduction_states_at_300_K_per_cm3": 2.8e+20, "conduction_bottom_at": "zone-boundary point k = (0.5, 0.5, −0.5)", "distance_to_the_next_conduction_band_eV": 0.0, "hole_mass_mₑ": 3.0, "hole_masses_by_direction_mₑ": {"at 2° from the normal to the bc plane": 3.8, "across that direction": 2.7}, "hole_density_of_states_mass_mₑ": 4.0, "effective_density_of_valence_states_at_300_K_per_cm3": 2e+20, "valence_top_at": "near k = (0.33, 0, −0.08)", "distance_to_the_next_valence_band_eV": 0.01}, "structure": {"cell": {"a": 6.806, "b": 8.222, "c": 11.889, "beta": 119.64}, "sites": [["K", "2a", 0, 0, 0], ["In", "2d", 0.5, 0, 0.5], ["In", "4e", 0.1974, 0.0796, 0.7375], ["Cl", "4e", 0.1551, 0.1545, 0.4726], ["Cl", "4e", 0.2779, 0.7399, 0.4279], ["Cl", "4e", 0.3979, 0.0653, 0.2689]], "relaxed_in": "r²SCAN+rVV10", "starting_structure": "a calculated one from the Alexandria database"}, "ground_state": {"method": "r²SCAN+rVV10", "program": "dft", "energy_above_hull_meV_per_atom": 29, "magnetic_order": "none"}, "notes_on_the_results": {"notes": ["Two bands meet at the conduction bottom, to within 5 meV."], "on_the_method": {"known_error": "We have no test on bands as narrow as its electrons', whose masses depend strongly on the functional, and whose real carriers often hop as small polarons, while in our tests the holes' masses of nine semiconductors were 13% off HSE06's."}}, "run_times": {"this_property": ["r²SCAN+rVV10 single point with band energies, 6 runs (20 atoms, 24 k-points): from 6 s (bands at 26 k-points) to 28 s (bands at 258 k-points) on 16 vCPUs (AMD EPYC), summing to 1.7 min.", "r²SCAN+rVV10 single point with band energies (20 atoms, 24 k-points, bands at 2 k-points): 26 s on 4 vCPUs (Intel Xeon).", "BoltzTraP2, band interpolation and Boltzmann transport (20 atoms, 6 bands, 510 irreducible k-points): 13 s on 4 vCPUs (AMD EPYC).", "Together these used 30 vCPU-minutes."]}}